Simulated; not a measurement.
{"formula": "Mg2Ni3Ga", "space_group": "R-3m", "property": "electron–phonon coupling and superconductivity", "method": {"name": "Harmonic phonons and their coupling to the electrons by linear response in r²SCAN, without spin–orbit coupling, and then the isotropic Eliashberg equations, with an assumed μ* of 0.13, the conventional value (arXiv:cond-mat/9604124), which we take at the phonons' root mean square energy", "program": "dft", "known_error": "In our tests on 39 superconductors it gave 0.3 to 5.5 times the measured transition temperature, and typically 1.3 times, on 20 its λ was typically 1.5 times the value inferred from experiment, and a few metals that hardly superconduct, or don't, got transitions of up to 12 K."}, "notes": ["The mesh of phonons stands for a supercell 11 Å wide. The electrons' smearing of 0.4 eV, with which the phonons were calculated, can hide a weak charge-density wave. For the sums over the Fermi surface, the phonons and their coupling were interpolated onto a much denser mesh.", "With an eighth of the points on the mesh for the Fermi surface, λ comes out within 1%. The full mesh's density of states is within 3% of the converged one. The phonons' own mesh wasn't refined. At q = (0, 0, 1.5) and q = (0.5, 0, 0.5) in the reciprocal axes of the cell that is given, where a distortion would double the primitive cell, the phonons are merely interpolated, so an instability there could be missed.", "A transition temperature of zero means that none was found down to 0.1 K."], "structure": {"cell": {"a": 4.971, "c": 11.385}, "sites": [["Mg", "6c", 0, 0, 0.3766], ["Ni", "9d", 0.5, 0, 0.5], ["Ga", "3a", 0, 0, 0]], "relaxed_in": "r²SCAN", "starting_structure": "a calculated one from the Open Quantum Materials Database"}, "values": {"electron_phonon_coupling_lambda": 0.15, "lambda_by_the_element_that_moves": {"Mg": 0.03, "Ni": 0.09, "Ga": 0.03}, "three_lowest_branches_share_of_lambda_percent": 21, "most_strongly_coupled_share_of_the_zone_that_gives_half_of_lambda_percent": 43, "superconducting_temperature_K": 0.0, "superconducting_temperature_at_other_mu_star_K": {"0.10": 0, "0.16": 0}, "superconducting_temperature_anisotropic_K": 0.0, "sommerfeld_coefficient_with_phonon_enhancement_mJ_per_K2_per_mol_of_formula_units": 5.9, "states_of_both_spins_at_fermi_level_per_eV_per_atom": 0.36, "plasma_energy_eV": 3.8, "root_mean_square_fermi_speed_1e6_m_per_s": 0.46, "coupling_weighted_logarithmic_mean_phonon_energy_meV": 20, "coupling_weighted_root_mean_square_phonon_energy_meV": 23, "lambda_times_mean_square_phonon_energy_meV2": 77, "phonon_energy_below_which_half_of_lambda_lies_meV": 21, "highest_phonon_energy_meV": 43}, "ground_state": {"method": "r²SCAN", "program": "dft", "energy_above_hull_meV_per_atom": 0, "magnetic_order": "none"}, "run_times": {"this_property": ["r²SCAN single point, 2 runs (6 atoms): 7 s (5×5×5 k-mesh) and 17 s (11×11×11 k-mesh) on 4 vCPUs (Intel Xeon).", "r²SCAN relaxation (6 atoms, 8×8×8 k-mesh, 2 steps): 14 s on 4 vCPUs (Intel Xeon).", "r²SCAN DFPT electron–phonon coupling with its ground state, Boltzmann resistivity and Eliashberg equations (6 atoms, 432 k-points, 16-point q-mesh, 8,192-point fine k- and q-mesh): 18 min on 60 vCPUs (Intel Xeon).", "Together these used 18 vCPU-hours."]}}